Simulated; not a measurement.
{"formula": "Ba2BiGa11O20", "space_group": "Cm", "property": "elastic stiffness", "method": {"name": "r²SCAN, from the stresses under strains of about 1% with the atoms relaxed, at 0 K", "program": "dft", "known_error": "In our tests of r²SCAN on semiconductors and insulators without moments, the bulk modulus was typically 6% from the measured one (167 crystals), and the shear modulus 4%, mostly too high (57)."}, "notes": ["The constants are the independent ones, in Voigt's notation, with x along a and y in the plane of a and b.", "The first three moduli are a polycrystal's, as Hill's means of Reuss's and Voigt's bounds, and they give the sound speeds and the Debye temperature. The hydrostatic bulk modulus is a single crystal's, in the limit of zero pressure. The minimum conductivity is Cahill's estimate of what vibrations alone would carry in the same solid fully disordered, at high temperature, and isn't the crystal's.", "An elastically stable crystal can still have unstable vibrations.", "The values leave out spin–orbit coupling.", "The remaining notes are on the crystal's structure and ground state.", "With spin–orbit coupling a gap in r²SCAN is usually too narrow, so it needn't be nearer the real one than the gap without."], "caution": "The crystal's structure or ground state is in some doubt; see the notes after the results.", "structure": {"cell": {"a": 15.676, "b": 11.733, "c": 5.117, "beta": 107.85}, "sites": [["Ba", "2a", -0.0015, 0, 0.0011], ["Ba", "2a", 0.2834, 0, 0.2497], ["Bi", "2a", 0.5721, 0, 0.6079], ["Ga", "2a", 0.7787, 0, 0.2637], ["Ga", "4b", 0.1376, 0.1376, 0.5957], ["Ga", "4b", 0.1493, 0.287, 0.0948], ["Ga", "4b", 0.2831, 0.3648, 0.7538], ["Ga", "4b", 0.4202, 0.2889, 0.4097], ["Ga", "4b", 0.4309, 0.1378, 0.9078], ["O", "2a", 0.1896, 0, 0.7205], ["O", "2a", 0.3872, 0, 0.7642], ["O", "2a", 0.7068, 0, 0.8669], ["O", "2a", 0.8423, 0, 0.6499], ["O", "4b", 0.0211, 0.133, 0.5879], ["O", "4b", 0.0479, 0.3679, 0.8837], ["O", "4b", 0.138, 0.1471, 0.2362], ["O", "4b", 0.2039, 0.2492, 0.8313], ["O", "4b", 0.2044, 0.3822, 0.3748], ["O", "4b", 0.3492, 0.3821, 0.1419], ["O", "4b", 0.3672, 0.2525, 0.6812], ["O", "4b", 0.4325, 0.1481, 0.2639]], "relaxed_in": "r²SCAN", "starting_structure": "a calculated one from the Materials Project"}, "values": {"bulk_modulus_GPa": 98.6, "shear_modulus_GPa": 50.8, "young_modulus_GPa": 130, "poisson_ratio": 0.28, "elastically_stable": true, "elastic_constants_GPa": {"C11": 144, "C12": 60.3, "C13": 60.5, "C22": 178, "C23": 76.5, "C33": 185, "C44": 64.4, "C55": 52.5, "C66": 38.8, "C15": 9.8, "C25": 11.9, "C35": 0.1, "C46": 1.2}, "density_g_per_cm3": 5.82, "hydrostatic_bulk_modulus_GPa": 97.0, "bulk_modulus_bounds_GPa": [97.0, 100], "shear_modulus_bounds_GPa": [49.8, 51.8], "universal_anisotropy_index": 0.23, "bulk_over_shear_modulus": 1.94, "young_moduli_along_x_y_z_GPa": [115, 135, 141], "linear_compressibilities_along_x_y_z_per_TPa": [4.67, 3.01, 2.64], "longitudinal_sound_speed_km_per_s": 5.34, "transverse_sound_speed_km_per_s": 2.95, "mean_sound_speed_km_per_s": 3.29, "debye_temperature_K": 415, "minimum_lattice_thermal_conductivity_W_per_m_K": 1.1}, "ground_state": {"method": "r²SCAN", "program": "dft", "energy_above_hull_meV_per_atom": 7, "magnetic_order": "none"}, "notes_on_the_results": {"notes": ["The remaining notes are on the crystal's structure and ground state.", "The ground state's band edges weren't searched for again with spin–orbit coupling, so its gap with that may be too wide.", "Without spin–orbit coupling, a wide gap in r²SCAN of an oxide of Bi is typically within about 10% of the measured edge of absorption."]}, "run_times": {"this_property": ["r²SCAN relaxation in a fixed cell for the elastic constants, 9 runs (34 atoms, 45 k-points): from 2.2 min to 5.4 min (both of those: 6 steps) on 4 vCPUs, summing to 32 min."]}}